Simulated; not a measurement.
{"formula": "(NH4)2PO2NH2S", "space_group": "P-1", "property": "relaxed structure and formation energy", "method": {"name": "r²SCAN+rVV10", "program": "dft", "known_error": "On molecular and organic crystals with hydrogen in our tests, none with a Hubbard U, it put 14 formation energies 0.1 eV per atom below their measured enthalpies, and made volumes 5% too small, on average. Its competing phases and elements may have used any of our builds. Put on one zero, their energies agreed within 0.13 meV per atom in nine of ten, but about one magnetic run in fifty ended in another state."}, "notes": ["The hull is built from a list of measured and predicted phases of these elements, in the same method. Most of those were relaxed by a learned potential and then loosely by DFT, which in a few left the potential's cell as it was.", "The formation energy leaves out zero-point energy, which matters with so much hydrogen, and in our tests those of compounds rich in N–H bonds lay 0.06 to 0.19 eV per atom below their measured enthalpies.", "The cohesive energy is relative to free atoms, and not to free molecules.", "A label such as O1 counts that element's sites, in the structure's order.", "In a crystal of molecules, the gap in r²SCAN+rVV10 was typically 35 to 45% narrower than by G₀W₀ in our tests."], "values": {"formation_energy_eV_per_atom": -0.758, "energy_above_hull_meV_per_atom": 0, "cohesive_energy_eV_per_atom": 3.7, "band_gap_eV": 4.39, "gap_is_direct": false, "least_direct_gap_eV": 4.47, "density_g_per_cm3": 1.54, "volume_Å3_per_atom": 9.34, "magnetic_order": "none", "dimensions_of_bonding": 0, "is_polar": false, "nearest_neighbours_Å": {"N–H": 1.02, "P–O": 1.53, "P–S": 2.03}, "neighbours": {"P": "2 O at 1.53 Å (114° apart), 1 N at 1.69 Å and 1 S at 2.03 Å", "O1 and O2": "1 P at 1.53 Å", "N1": "2 H at 1.02 and 1.03 Å (106° apart) and 1 P at 1.69 Å", "N2 and N3": "4 H at 1.04 Å", "H1, H5 and H6": "1 N at 1.04 Å, facing 1 O at 1.73 to 1.74 Å (N–H···O 171 to 177°)", "H2 and H9": "1 N at 1.02 to 1.04 Å, facing 1 S at 2.30 to 2.42 Å (N–H···S 162 to 169°)", "H3, H4 and H10": "1 N at 1.03 to 1.04 Å, facing 1 O at 1.75 to 1.95 Å (N–H···O 158 to 170°)", "H7": "1 N at 1.04 Å, facing 1 N at 1.92 Å (N–H···N 167°)", "H8": "1 N at 1.04 Å, facing 1 S at 2.24 Å (N–H···S 175°)", "S": "1 P at 2.03 Å"}, "lowest_mixture_of_other_formulas": [{"formula": "NH4PO2N2H4", "space_group": "P2_1/c", "share_of_atoms": 0.412, "formation_energy_eV_per_atom": -0.828, "structure_is_from": "the Materials Project"}, {"formula": "(NH4)4P2O7", "space_group": "C2/c", "share_of_atoms": 0.244, "formation_energy_eV_per_atom": -1.087, "structure_is_from": "the Materials Project"}, {"formula": "(NH4)2S", "space_group": "Fm-3m", "share_of_atoms": 0.231, "formation_energy_eV_per_atom": -0.377, "structure_is_from": "OQMD"}, {"formula": "(NH4)2P2S6", "space_group": "I222", "share_of_atoms": 0.113, "formation_energy_eV_per_atom": -0.406, "structure_is_from": "our own calculations"}], "energy_above_that_mixture_meV_per_atom": -19}, "measured": ["Measured at an unlisted temperature: a = 6.593 Å, b = 6.972 Å, c = 7.512 Å, α = 93.46°, β = 106.86° and γ = 90.75° (Mootz and Goldmann, Acta Crystallographica B 25, 1256, 1969; COD 2107076). The relaxed volume is 3.6% smaller. In the measured cell, the relaxed fractional coordinates put every atom but H within 0.08 Å of its measured place, and every H within 0.36 Å. A measured place of H is often rough, above all where it was found with X-rays, which hardly see H and put it too near the atom that it is bonded to.", "Measured: volume 9.70 Å³/atom (diffraction)."], "structure": {"cell": {"a": 6.534, "b": 6.896, "c": 7.423, "alpha": 94.17, "beta": 107.76, "gamma": 89.16}, "sites": [["P", "2i", 0.1625, 0.2984, 0.237], ["O", "2i", 0.156, 0.2182, 0.4223], ["O", "2i", 0.2374, 0.5097, 0.259], ["N", "2i", 0.0963, 0.702, 0.8999], ["N", "2i", 0.2317, 0.8293, 0.5054], ["N", "2i", 0.3607, 0.4042, 0.7741], ["H", "2i", 0.0945, 0.8083, 0.5456], ["H", "2i", 0.1599, 0.8395, 0.9355], ["H", "2i", 0.1174, 0.6395, 0.0254], ["H", "2i", 0.2183, 0.9625, 0.4469], ["H", "2i", 0.2413, 0.7141, 0.41], ["H", "2i", 0.2809, 0.3376, 0.6408], ["H", "2i", 0.2729, 0.5222, 0.8056], ["H", "2i", 0.3667, 0.8347, 0.6246], ["H", "2i", 0.3728, 0.3062, 0.8766], ["H", "2i", 0.4876, 0.5522, 0.2266], ["S", "2i", 0.3471, 0.1256, 0.1168]], "relaxed_in": "r²SCAN+rVV10", "before_relaxation": {"source": "a measured one from the Crystallography Open Database", "space_group": "P-1", "cell": {"a": 6.593, "b": 6.972, "c": 7.512, "alpha": 93.46, "beta": 106.86, "gamma": 90.75}, "sites": [["P", "2i", 0.1654, 0.2981, 0.2411], ["O", "2i", 0.1531, 0.2206, 0.4244], ["O", "2i", 0.2402, 0.5058, 0.2575], ["N", "2i", 0.0877, 0.7039, 0.8967], ["N", "2i", 0.2348, 0.8269, 0.497], ["N", "2i", 0.3563, 0.4009, 0.7749], ["H", "2i", 0.089, 0.826, 0.556], ["H", "2i", 0.107, 0.82, 0.917], ["H", "2i", 0.126, 0.683, 0.026], ["H", "2i", 0.207, 0.943, 0.446], ["H", "2i", 0.248, 0.722, 0.436], ["H", "2i", 0.291, 0.359, 0.668], ["H", "2i", 0.304, 0.532, 0.786], ["H", "2i", 0.339, 0.83, 0.601], ["H", "2i", 0.387, 0.336, 0.852], ["H", "2i", 0.494, 0.567, 0.227], ["S", "2i", 0.3493, 0.1247, 0.1271]]}}, "notes_on_the_results": {"notes": ["DFT reaches this structure both by itself and after a learned potential has taken the relaxation's first steps. No distortion of lower symmetry was looked for, except any that an order of spins or orbitals brings, so the crystal may be unstable against one.", "The strongest bonds, judged by their lengths, form separate PO₂NH₂S and NH₄ groups, and the shortest contact between those is O–H at 1.73 Å. Between atoms other than H it is O–N at 2.77 Å.", "The formation energy is relative to black P (measured enthalpies usually start from red P or else from white P, which lies higher), O₂ molecules, N₂ molecules, H₂ molecules and orthorhombic S₈.", "Another structure of this formula, one from the Materials Project in space group P-1 too, made of separate NH₃, NH₄ and PO₂NH₃S groups, lies 59 meV per atom above the crystal.", "No moments survive from a start with parallel spins.", "The band gap is indirect, from the zone-boundary point k = (0, 0.5, 0) to Γ. The least direct gap lies at Γ. Here k is in the reciprocal axes of the conventional cell."]}, "run_times": {"relaxation_and_ground_state": ["The learned potential PET-MAD, first guess at the structure, which DFT may not use (34 atoms): 24 s on 4 vCPUs (AMD EPYC).", "r²SCAN+rVV10 single point, 2 runs (34 atoms, 36 k-points, spin-polarised): 7 to 8 s each on 16 vCPUs (AMD EPYC).", "r²SCAN+rVV10 relaxation, 4 runs (34 atoms): from 11 s (3×3×3 k-mesh, 6 steps) to 17 s (36 k-points, 10 steps) on 16 vCPUs (AMD EPYC), summing to 54 s.", "r²SCAN+rVV10 single point with band energies, 2 runs (34 atoms, 36 k-points): 7 s (bands at 29 k-points) and 10 s (bands at 139 k-points) on 16 vCPUs (AMD EPYC).", "Together these used 25 vCPU-minutes."]}}